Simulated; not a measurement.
{"series": "Core levels after adsorption of HCOOH on amorphous SiO₂", "what_changes": "how the surface is ended", "about": "These values are gathered from the members' own records, and the series may have further members that aren't given here. A pair of members is compared in the methods that have both. The methods disagree on it if two put it in opposite orders, each by more than any stated margin, and it's otherwise too close to tell if one is within that margin. Signs are counted likewise. A percentage is null where the mean size is within the margin. Agreement between methods doesn't show that they're right.", "quantities": [{"quantity": "O 1s binding energy from the clean face's vacuum level, in eV", "methods_and_checks": ["Plane-wave PAW DFT in VASP 6.6.1, as the difference of total energies with and without a core hole, corrected on a surface for the hole's periodic images. Each functional takes the same structure, which r²SCAN+rVV10 in our DFT code relaxed, mostly from a learned potential's proposal. Each element's binding energies are tied to one measured line, so the functionals' agreement on their size shows little, and it's their changes between members that test them. The runs have a frozen core, and on our test molecules r²SCAN's 2p shifts of Al, Si, P and S were on average 6 to 7% larger than all-electron PySCF's, by up to 0.6 eV, and some metals' were off by as large a share or more. A small shift whose initial- and final-state parts nearly cancel can be off by a larger one. A member with unlike atoms of an element gives the sort that its note names. Unless the quantity names an element, that atom can be of another element from one member to the next, as the one that binds comes first. Outside metals each face has its own zero, its vacuum level, so a change of binding energy between faces includes that of their potentials, and spectra wouldn't show it as it stands. Members can differ in their site and coverage, and their own records have the known errors."], "members": [{"member": "amorphous SiO₂ with 4.1 OH per nm²", "note": "1s of O in HCOOH (which has no bond to the surface), bonded to H and C; its sort is unchecked against measurements", "r²SCAN": 540.07, "HSE06": 540.07, "PBEsol": 540.01}, {"member": "dried amorphous SiO₂, with strained, exposed Si and 1.4 free OH per nm²", "note": "1s of O in HCOOH, bonded to C, and to Si of the surface; its own record has a doubt; its sort is unchecked against measurements. Its energy was slow to settle, probably as electrons drifted into a level that the hole pulls down, so every functional's value may include some or all of that transfer.", "r²SCAN": 540.96, "HSE06": 541.02, "PBEsol": 540.91}]}, {"quantity": "shift from free HCOOH's O bonded to H and C, in eV", "methods_and_checks": ["Plane-wave PAW DFT in VASP 6.6.1, as the difference of total energies with and without a core hole, corrected on a surface for the hole's periodic images. Each functional takes the same structure, which r²SCAN+rVV10 in our DFT code relaxed, mostly from a learned potential's proposal. Each element's binding energies are tied to one measured line, so the functionals' agreement on their size shows little, and it's their changes between members that test them. The runs have a frozen core, and on our test molecules r²SCAN's 2p shifts of Al, Si, P and S were on average 6 to 7% larger than all-electron PySCF's, by up to 0.6 eV, and some metals' were off by as large a share or more. A small shift whose initial- and final-state parts nearly cancel can be off by a larger one. A member with unlike atoms of an element gives the sort that its note names. Unless the quantity names an element, that atom can be of another element from one member to the next, as the one that binds comes first. Outside metals each face has its own zero, its vacuum level, so a change of binding energy between faces includes that of their potentials, and spectra wouldn't show it as it stands. Members can differ in their site and coverage, and their own records have the known errors."], "members": [{"member": "amorphous SiO₂ with 4.1 OH per nm²", "note": "1s of O in HCOOH (which has no bond to the surface), bonded to H and C; counted from free HCOOH's O bonded to H and C; its sort is unchecked against measurements", "r²SCAN": -0.69, "HSE06": -0.68, "PBEsol": -0.76}, {"member": "dried amorphous SiO₂, with strained, exposed Si and 1.4 free OH per nm²", "note": "1s of O in HCOOH, bonded to H and C; counted from free HCOOH's O bonded to H and C; its own record has a doubt; its sort is unchecked against measurements. Its energy was slow to settle, probably as electrons drifted into a level that the hole pulls down, so every functional's value may include some or all of that transfer.", "r²SCAN": 1.85, "HSE06": 1.96, "PBEsol": 1.71}], "agreement": {"margin": 0.1, "all methods": {"on_each_member's_sign": {"agree": 2, "disagree": 0}, "on_each_pair's_order": {"agree": 1, "disagree": 0}}, "HSE06 against r²SCAN": {"on_each_member's_sign": {"agree": 2, "disagree": 0}, "on_each_pair's_order": {"agree": 1, "disagree": 0}, "mean_difference": 0.06, "mean_absolute_difference_as_percent_of_the_mean_size": 4.7, "mean_absolute_difference_in_changes_between_members_as_percent_of_their_mean_size": 3.9}, "PBEsol against r²SCAN": {"on_each_member's_sign": {"agree": 2, "disagree": 0}, "on_each_pair's_order": {"agree": 1, "disagree": 0}, "mean_difference": -0.105, "mean_absolute_difference_as_percent_of_the_mean_size": 8.3, "mean_absolute_difference_in_changes_between_members_as_percent_of_their_mean_size": 2.8}}}, {"quantity": "C 1s binding energy from the clean face's vacuum level, in eV", "methods_and_checks": ["Plane-wave PAW DFT in VASP 6.6.1, as the difference of total energies with and without a core hole, corrected on a surface for the hole's periodic images. Each functional takes the same structure, which r²SCAN+rVV10 in our DFT code relaxed, mostly from a learned potential's proposal. Each element's binding energies are tied to one measured line, so the functionals' agreement on their size shows little, and it's their changes between members that test them. The runs have a frozen core, and on our test molecules r²SCAN's 2p shifts of Al, Si, P and S were on average 6 to 7% larger than all-electron PySCF's, by up to 0.6 eV, and some metals' were off by as large a share or more. A small shift whose initial- and final-state parts nearly cancel can be off by a larger one. A member with unlike atoms of an element gives the sort that its note names. Unless the quantity names an element, that atom can be of another element from one member to the next, as the one that binds comes first. Outside metals each face has its own zero, its vacuum level, so a change of binding energy between faces includes that of their potentials, and spectra wouldn't show it as it stands. Members can differ in their site and coverage, and their own records have the known errors."], "members": [{"member": "amorphous SiO₂ with 4.1 OH per nm²", "note": "1s of C in HCOOH (which has no bond to the surface), bonded to H and 2 O; its own record has a doubt; its sort is unchecked against measurements. Its energy was slow to settle, probably as electrons drifted into a level that the hole pulls down, so every functional's value may include some or all of that transfer.", "r²SCAN": 295.55, "HSE06": 295.8, "PBEsol": 295.33}, {"member": "dried amorphous SiO₂, with strained, exposed Si and 1.4 free OH per nm²", "note": "1s of C in HCOOH, bonded to H and 2 O; its own record has a doubt; its sort is unchecked against measurements. Its energy was slow to settle, probably as electrons drifted into a level that the hole pulls down, so every functional's value may include some or all of that transfer. Its values, but for PBEsol's, are from a second start, which stops sooner, with less transfer of electrons, and where a transfer is real the first may be the better.", "HSE06": 297.08, "PBEsol": 296.14}]}, {"quantity": "shift from free HCOOH's C bonded to H and 2 O, in eV", "methods_and_checks": ["Plane-wave PAW DFT in VASP 6.6.1, as the difference of total energies with and without a core hole, corrected on a surface for the hole's periodic images. Each functional takes the same structure, which r²SCAN+rVV10 in our DFT code relaxed, mostly from a learned potential's proposal. Each element's binding energies are tied to one measured line, so the functionals' agreement on their size shows little, and it's their changes between members that test them. The runs have a frozen core, and on our test molecules r²SCAN's 2p shifts of Al, Si, P and S were on average 6 to 7% larger than all-electron PySCF's, by up to 0.6 eV, and some metals' were off by as large a share or more. A small shift whose initial- and final-state parts nearly cancel can be off by a larger one. A member with unlike atoms of an element gives the sort that its note names. Unless the quantity names an element, that atom can be of another element from one member to the next, as the one that binds comes first. Outside metals each face has its own zero, its vacuum level, so a change of binding energy between faces includes that of their potentials, and spectra wouldn't show it as it stands. Members can differ in their site and coverage, and their own records have the known errors."], "members": [{"member": "amorphous SiO₂ with 4.1 OH per nm²", "note": "1s of C in HCOOH (which has no bond to the surface), bonded to H and 2 O; counted from free HCOOH's C bonded to H and 2 O; its own record has a doubt; its sort is unchecked against measurements. Its energy was slow to settle, probably as electrons drifted into a level that the hole pulls down, so every functional's value may include some or all of that transfer.", "r²SCAN": -0.18, "HSE06": -0.12, "PBEsol": -0.25}, {"member": "dried amorphous SiO₂, with strained, exposed Si and 1.4 free OH per nm²", "note": "1s of C in HCOOH, bonded to H and 2 O; counted from free HCOOH's C bonded to H and 2 O; its own record has a doubt; its sort is unchecked against measurements. Its energy was slow to settle, probably as electrons drifted into a level that the hole pulls down, so every functional's value may include some or all of that transfer. Its values, but for PBEsol's, are from a second start, which stops sooner, with less transfer of electrons, and where a transfer is real the first may be the better.", "HSE06": 1.17, "PBEsol": 0.55}]}, {"quantity": "shift from free HCOOH's O bonded to C, in eV", "methods_and_checks": ["Plane-wave PAW DFT in VASP 6.6.1, as the difference of total energies with and without a core hole, corrected on a surface for the hole's periodic images. Each functional takes the same structure, which r²SCAN+rVV10 in our DFT code relaxed, mostly from a learned potential's proposal. Each element's binding energies are tied to one measured line, so the functionals' agreement on their size shows little, and it's their changes between members that test them. The runs have a frozen core, and on our test molecules r²SCAN's 2p shifts of Al, Si, P and S were on average 6 to 7% larger than all-electron PySCF's, by up to 0.6 eV, and some metals' were off by as large a share or more. A small shift whose initial- and final-state parts nearly cancel can be off by a larger one. A member with unlike atoms of an element gives the sort that its note names. Unless the quantity names an element, that atom can be of another element from one member to the next, as the one that binds comes first. Outside metals each face has its own zero, its vacuum level, so a change of binding energy between faces includes that of their potentials, and spectra wouldn't show it as it stands. Members can differ in their site and coverage, and their own records have the known errors."], "members": [{"member": "amorphous SiO₂ with 4.1 OH per nm²", "note": "1s of O in HCOOH (which has no bond to the surface), bonded to C; counted from free HCOOH's O bonded to C; its sort is unchecked against measurements", "r²SCAN": -0.07, "HSE06": -0.09, "PBEsol": -0.13}, {"member": "dried amorphous SiO₂, with strained, exposed Si and 1.4 free OH per nm²", "note": "1s of O in HCOOH, bonded to C, and to Si of the surface; counted from free HCOOH's O bonded to C; its own record has a doubt; its sort is unchecked against measurements. Its energy was slow to settle, probably as electrons drifted into a level that the hole pulls down, so every functional's value may include some or all of that transfer.", "r²SCAN": 2.08, "HSE06": 2.15, "PBEsol": 1.95}], "agreement": {"margin": 0.1, "all methods": {"on_each_member's_sign": {"agree": 1, "disagree": 0, "too_close_to_tell": 1}, "on_each_pair's_order": {"agree": 1, "disagree": 0}}, "HSE06 against r²SCAN": {"on_each_member's_sign": {"agree": 1, "disagree": 0, "too_close_to_tell": 1}, "on_each_pair's_order": {"agree": 1, "disagree": 0}, "mean_difference": 0.025, "mean_absolute_difference_as_percent_of_the_mean_size": 4.2, "mean_absolute_difference_in_changes_between_members_as_percent_of_their_mean_size": 4.2}, "PBEsol against r²SCAN": {"on_each_member's_sign": {"agree": 1, "disagree": 0, "too_close_to_tell": 1}, "on_each_pair's_order": {"agree": 1, "disagree": 0}, "mean_difference": -0.095, "mean_absolute_difference_as_percent_of_the_mean_size": 8.8, "mean_absolute_difference_in_changes_between_members_as_percent_of_their_mean_size": 3.3}}}]}